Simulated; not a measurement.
{"material": "MnSi on AlN(0001)", "family": "contacts to nitride semiconductors", "design": {"semiconductor": "AlN", "face": "(0001)", "contact": "MnSi"}, "name": "MnSi on AlN(0001)", "semiconductor": "AlN", "semiconductor_face": "(0001)", "contact": "MnSi", "contact_structure": "FeSi type", "contact_space_group": "P2_13", "spin": "collinear, started from parallel moments", "terminating_element": null, "segregated_element": null, "method": "Periodic cells of alternating semiconductor and contact, each with two interfaces and its own orientation of the contact, which takes the strain. The learned potential PET-MAD chose each cell's endings and arrangement. Our DFT code then relaxed all but the semiconductor's middle in r²SCAN (PAW, 480 eV). That build's own runs of the bulk crystals set its energies and levels against tables of the crystals' lattices, energies of formation and HSE06 band edges. Those tables and the comparison with measurements were made beforehand, with older builds of our DFT code. A barrier joins r²SCAN's Fermi level to the bulk's HSE06 band edges through the electrostatic potential in that middle, with spin–orbit coupling in the valence edge. It is the named face's, and the interface energy is the mean of that face's and the opposite one's. The interface energy is against the bulk semiconductor and the strained contact, whose strain energy is r²SCAN's, at the chemical potentials given, which are in the middle of any range that is left free, and against the pure element for any added atoms. What any stress in that crystal adds to their difference is taken out. The comparison with measurements doesn't test that strain energy. The interface energy with no reservoir has each cell at the potentials that favour it least, of those that the two crystals allow. A relaxation has settled once its forces are under 0.12 eV/Å and the next step promises under 0.03 eV, or once they are under 0.35 eV/Å and two steps have gained under 0.03 eV.", "check_against_measurements": {"summary": "This method failed its comparison with measurements on such contacts. Against published electron barriers of 13 contacts on GaN and AlN, it was 1.16 eV off (root mean square), though studies of n-type and p-type layers differ by more than that among themselves. Within one study, the difference between two contacts was 1.00 eV off, which is worse than the 0.42 eV of predicting none. AlGaN₂, BN, most compounds and interface energies are unchecked. That comparison came before the search was made to favour stoichiometric faces, and a rerun of most of its cases was still worse than predicting none. The calculated gaps of GaN and AlN are 3.15 and 5.61 eV, against a measured 3.43 (Liu et al., MRS Proceedings) and 6.02 (Physical Review B 82, 075208, 2010). So these values are this method's, and aren't known to be a real contact's.", "properties": {}}, "notes": ["with one cell, the barrier is that of the arrangement found, and another search could give a different one", "on this polar face the barrier is rough, as the potential's slope in the semiconductor's middle is followed in a straight line to the face", "manganese's chemical potential is against its body-centred cubic crystal with parallel spins, and not the real α-Mn", "every interface is clean and at 0 K; the search lets the outer 3 to 4 Å of each crystal mix, which for a reactive metal can take up most or all of the contact, as that may be only 11 Å thick", "the search is short and can miss the lowest arrangement, and the barriers have no image lowering or band bending", "the k-mesh is shifted to leave out the zone's centre, so states at a band's very edge aren't sampled; a negative barrier means that the Fermi level lies in the band, and its size is rough", "VASP supplied the band edges' small steps from the k-mesh to the true extrema, and the spin–orbit shift", "in choosing the cells, any more or less N than a stoichiometric face has was priced at whichever end of the semiconductor's range of chemical potentials favours it least", "the search could add or remove outer atoms, so the element that meets the contact needn't be the one that usually ends this face"], "electron_barrier_eV": 2.31, "hole_barrier_eV": 3.3, "hse06_band_gap_eV": 5.61, "interface_energy_J_per_m2": 2.25, "interface_energy_with_no_reservoir_J_per_m2": 2.36, "values_are": "means over the cells", "cells_without_a_result": 0, "barrier_standard_error_eV": 0.27, "barrier_standard_error_is": "from the 0.27 eV by which such a contact's cells usually scatter", "chemical_potentials_against_the_elements_eV": {"Al": -1.63, "N": -1.63, "Mn": -0.46, "Si": -0.46}, "cells": [{"contact_face": "(111)", "contact_strains_percent": [-3.6, -3.6], "area_angstrom2": 33.4, "formula": "Al36Mn17N36Si18", "electron_barrier_eV": 2.31, "hole_barrier_eV": 3.3, "interface_energy_J_per_m2": 2.25, "rough_electron_barrier_at_the_opposite_face_eV": 1.73, "k_mesh": [6, 6, 1], "largest_force_eV_per_angstrom": 0.06, "relaxation_settled": true, "thickest_mixed_layer_angstrom": 0.0, "contact_atoms": 35, "contact_atoms_over_3.6_angstrom_from_the_semiconductors": 24, "structure_from_the_learned_potential": {"lattice_angstrom": [[6.212, 0.0, 0.0], [-3.106, 5.38, 0.0], [3.079, -1.622, 34.646]], "species": ["Mn", "Si", "Si", "Si", "Mn", "Mn", "Mn", "Mn", "Si", "Si", "Si", "N", "N", "N", "N", "Al", "Al", "Al", "Al", "N", "N", "N", "N", "Al", "Al", "Al", "Al", "N", "N", "N", "N", "Al", "Al", "Al", "Al", "N", "N", "N", "N", "Al", "Al", "Al", "Al", "N", "N", "N", "N", "Al", "Al", "Al", "Al", "N", "N", "N", "N", "Al", "Al", "Al", "Al", "N", "N", "N", "N", "Al", "Al", "Al", "Al", "N", "N", "N", "N", "Al", "Al", "Al", "Al", "N", "N", "N", "N", "Al", "Al", "Al", "Al", "Mn", "Si", "Si", "Si", "Mn", "Mn", "Mn", "Si", "Mn", "Si", "Si", "Si", "Mn", "Mn", "Mn", "Si", "Mn", "Si", "Si", "Si", "Mn", "Mn", "Mn", "Si"], "cartesian_positions_angstrom": [[1.597, 4.301, -14.908], [-2.431, 4.804, -14.368], [3.108, 0.507, -14.363], [0.955, 2.146, -14.285], [3.123, 2.646, -13.543], [5.287, 1.041, -13.478], [-0.563, 3.786, -13.461], [2.903, 4.919, -12.218], [1.43, 3.106, -12.11], [0.471, 5.342, -12.095], [4.631, 2.637, -11.916], [3.142, 0.048, -10.319], [1.482, 2.692, -10.313], [-3.068, 5.345, -10.285], [4.652, 2.664, -10.179], [-1.524, 4.509, -9.681], [1.583, 4.498, -9.661], [0.005, 1.729, -9.655], [3.05, 1.807, -9.655], [-1.535, 4.486, -7.802], [3.087, 1.798, -7.792], [1.553, 4.482, -7.788], [0.002, 1.78, -7.786], [-1.553, 2.689, -7.178], [-3.098, 5.37, -7.164], [3.109, 0.003, -7.159], [1.541, 2.691, -7.154], [0.002, -0.005, -5.284], [-1.554, 2.689, -5.293], [3.108, 0.001, -5.282], [1.55, 2.69, -5.279], [1.554, 4.483, -4.666], [3.105, 1.794, -4.668], [-1.551, 4.481, -4.668], [-0.003, 1.79, -4.67], [1.553, 4.483, -2.781], [3.106, 1.793, -2.781], [-1.553, 4.483, -2.781], [-0.0, 1.793, -2.781], [0.0, 0.0, -2.193], [-1.553, 2.69, -2.193], [3.106, 0.0, -2.193], [1.553, 2.69, -2.193], [0.0, 0.0, -0.294], [-1.553, 2.69, -0.294], [3.106, 0.0, -0.294], [1.553, 2.69, -0.294], [1.553, 4.483, 0.294], [3.106, 1.793, 0.294], [-1.553, 4.483, 0.294], [-0.0, 1.793, 0.294], [1.553, 4.483, 2.193], [3.106, 1.793, 2.193], [-1.553, 4.483, 2.193], [-0.0, 1.793, 2.193], [0.0, 0.0, 2.781], [-1.553, 2.69, 2.781], [3.106, 0.0, 2.781], [1.553, 2.69, 2.781], [0.0, 0.001, 4.692], [-1.553, 2.69, 4.684], [3.105, 0.0, 4.692], [1.553, 2.689, 4.692], [1.553, 4.484, 5.263], [3.109, 1.796, 5.261], [-1.553, 4.479, 5.262], [-0.004, 1.796, 5.262], [-0.008, 1.8, 7.178], [3.115, 1.799, 7.177], [1.553, 4.484, 7.178], [-1.554, 4.474, 7.178], [1.554, 2.686, 7.728], [3.101, 0.004, 7.728], [0.004, 0.005, 7.728], [-1.553, 2.691, 7.765], [1.556, 2.674, 9.643], [3.088, 0.009, 9.642], [0.013, 0.014, 9.643], [4.658, 2.692, 9.735], [1.55, 4.485, 10.184], [-1.554, 4.523, 10.275], [3.072, 1.777, 10.278], [0.032, 1.776, 10.278], [-1.551, 2.697, 11.978], [0.582, 3.338, 12.572], [3.037, 4.218, 12.576], [4.153, 0.532, 12.577], [0.138, 1.03, 13.341], [-0.95, 4.986, 13.338], [2.375, 2.066, 13.341], [-1.549, 2.694, 14.236], [1.554, 4.486, 14.503], [3.122, 0.677, 15.201], [-2.528, 5.034, 15.2], [0.966, 2.367, 15.205], [5.361, 1.291, 15.939], [3.098, 2.785, 15.941], [-0.687, 4.003, 15.945], [1.55, 4.49, 16.797], [1.553, 0.896, 17.096], [-0.022, 2.478, 17.77], [3.716, 1.471, 17.779], [-2.122, 4.126, 17.784], [2.248, 3.082, 18.515], [0.003, 4.589, 18.559], [5.523, 0.398, 18.537], [1.569, 0.919, 19.352]]}, "structure_relaxed_in_r2scan": {"lattice_angstrom": [[6.212, 0.0, 0.0], [-3.106, 5.38, 0.0], [3.223, -1.812, 35.106]], "species": ["Mn", "Si", "Si", "Si", "Mn", "Mn", "Mn", "Mn", "Si", "Si", "Si", "N", "N", "N", "N", "Al", "Al", "Al", "Al", "N", "N", "N", "N", "Al", "Al", "Al", "Al", "N", "N", "N", "N", "Al", "Al", "Al", "Al", "N", "N", "N", "N", "Al", "Al", "Al", "Al", "N", "N", "N", "N", "Al", "Al", "Al", "Al", "N", "N", "N", "N", "Al", "Al", "Al", "Al", "N", "N", "N", "N", "Al", "Al", "Al", "Al", "N", "N", "N", "N", "Al", "Al", "Al", "Al", "N", "N", "N", "N", "Al", "Al", "Al", "Al", "Mn", "Si", "Si", "Si", "Mn", "Mn", "Mn", "Si", "Mn", "Si", "Si", "Si", "Mn", "Mn", "Mn", "Si", "Mn", "Si", "Si", "Si", "Mn", "Mn", "Mn", "Si"], "cartesian_positions_angstrom": [[1.458, 4.484, -15.086], [-2.573, 5.038, -14.42], [2.945, 0.661, -14.391], [0.803, 2.3, -14.37], [3.0, 2.8, -13.677], [5.101, 1.248, -13.643], [-0.698, 3.961, -13.524], [3.088, 4.892, -12.103], [1.363, 3.097, -12.11], [0.563, 5.342, -12.131], [4.574, 2.708, -11.965], [3.163, 0.054, -10.311], [1.468, 2.688, -10.296], [-3.069, 5.344, -10.126], [4.636, 2.682, -10.187], [-1.502, 4.513, -9.675], [1.575, 4.496, -9.648], [-0.02, 1.74, -9.656], [3.048, 1.808, -9.672], [-1.519, 4.484, -7.766], [3.083, 1.801, -7.776], [1.544, 4.476, -7.752], [-0.007, 1.794, -7.757], [-1.556, 2.693, -7.178], [-3.095, 5.372, -7.194], [3.112, 0.006, -7.156], [1.536, 2.691, -7.155], [0.003, -0.003, -5.283], [-1.557, 2.69, -5.277], [3.108, 0.006, -5.265], [1.55, 2.69, -5.264], [1.556, 4.486, -4.68], [3.105, 1.797, -4.674], [-1.553, 4.484, -4.681], [-0.004, 1.79, -4.682], [1.553, 4.483, -2.781], [3.106, 1.793, -2.781], [-1.553, 4.483, -2.781], [0.0, 1.793, -2.781], [0.0, 0.0, -2.193], [-1.553, 2.69, -2.193], [3.106, 0.0, -2.193], [1.553, 2.69, -2.193], [0.0, 0.0, -0.294], [-1.553, 2.69, -0.294], [3.106, 0.0, -0.294], [1.553, 2.69, -0.294], [1.553, 4.483, 0.294], [3.106, 1.793, 0.294], [-1.553, 4.483, 0.294], [0.0, 1.793, 0.294], [1.553, 4.483, 2.193], [3.106, 1.793, 2.193], [-1.553, 4.483, 2.193], [0.0, 1.793, 2.193], [0.0, 0.0, 2.781], [-1.553, 2.69, 2.781], [3.106, 0.0, 2.781], [1.553, 2.69, 2.781], [0.0, 0.0, 4.681], [-1.553, 2.69, 4.674], [3.106, 0.0, 4.681], [1.553, 2.69, 4.681], [1.553, 4.483, 5.274], [3.11, 1.795, 5.272], [-1.553, 4.479, 5.272], [-0.003, 1.796, 5.272], [-0.007, 1.798, 7.169], [3.114, 1.797, 7.169], [1.553, 4.483, 7.174], [-1.554, 4.475, 7.169], [1.554, 2.684, 7.755], [3.1, 0.003, 7.755], [0.005, 0.004, 7.756], [-1.553, 2.69, 7.791], [1.556, 2.674, 9.644], [3.09, 0.006, 9.644], [0.012, 0.011, 9.644], [4.659, 2.69, 9.716], [1.553, 4.483, 10.238], [-1.551, 4.516, 10.302], [3.077, 1.78, 10.302], [0.027, 1.776, 10.302], [-1.554, 2.691, 12.005], [0.604, 3.345, 12.559], [3.012, 4.233, 12.561], [4.144, 0.494, 12.56], [0.059, 1.054, 13.348], [-0.944, 4.908, 13.35], [2.433, 2.112, 13.352], [-1.553, 2.691, 14.32], [1.549, 4.48, 14.614], [3.088, 0.688, 15.286], [-2.506, 5.051, 15.283], [0.964, 2.329, 15.285], [5.332, 1.308, 16.146], [3.125, 2.8, 16.157], [-0.695, 3.966, 16.154], [1.552, 4.489, 17.001], [1.548, 0.889, 17.284], [0.01, 2.471, 18.025], [3.698, 1.444, 18.034], [-2.132, 4.141, 18.043], [2.261, 3.11, 18.831], [0.023, 4.565, 18.848], [5.507, 0.38, 18.868], [1.592, 0.917, 19.677]]}}], "notes_on_the_results": {"notes": ["the search could add or remove atoms at the chemical potentials given, as if from a reservoir, and the interface energy includes what that gained; had the two crystals been their only source, with pure elements left over, the same cells would give 2.36 J/m², or less if those elements reacted in turn", "the learned potential has no spin; in r²SCAN the moments were started parallel, and some may have turned over; no other start was tried, though another order may lie lower, and the real crystal may be antiferromagnetic or nonmagnetic"]}, "run_times": ["structure search with the learned potential PET-MAD (107 atoms): 611 s on 16 vCPUs (AMD EPYC).", "r²SCAN relaxation in our DFT code (107 atoms): 4,751 s on 16 vCPUs (Intel Xeon).", "r²SCAN relaxation of a contact's cell in our DFT code (107 atoms): 227 s on 32 vCPUs (Intel Xeon).", "r²SCAN single point of a contact's cell in our DFT code (107 atoms): 135 s on 60 vCPUs (AMD EPYC).", "r²SCAN single point of the bulk semiconductor in our DFT code (4 atoms): 5 s on 16 vCPUs (Intel Xeon).", "r²SCAN single points of the bulk references in our DFT code, 3 runs (1 to 8 atoms): 5 to 9 s each on 8 vCPUs (AMD EPYC, Intel Xeon).", "r²SCAN single points of the bulk references in our DFT code, 3 runs (1 to 2 atoms): 4 to 7 s each on 16 vCPUs (AMD EPYC).", "r²SCAN relaxation of the bulk contact, strained and unstrained, in our DFT code (8 atoms): 116 s on 4 vCPUs (AMD EPYC)."]}